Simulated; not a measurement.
{"formula": "Ca3Ag9In2", "space_group": "Immm", "property": "orbital make-up of the electronic states", "method": {"name": "r²SCAN, with Löwdin's projections of the states", "program": "our DFT code", "known_error": "In our tests on 61 crystals, our DFT code and VASP agreed within 0.05 eV on a centre and 1 point on a share nine times in ten, but another choice of orbitals often changes a share by 10 to 60% of itself, and typically moves a centre by 0.1 eV, or by 0.3 for an early metal's d and 0.7 for a metal's p."}, "notes": ["Our DFT code projects the states on free atoms' orbitals, made orthogonal by Löwdin's method, and our own script averages over energy, so counts and shares are approximate.", "A shell's centre is the mean energy of the middle 80% of its filled states, over all its element's atoms, and its marks are the means around their 10% and 90% points. Its count includes its share of the bonds, so a formally empty shell has one too.", "Energies are from the Fermi level, and states are counted down to −12 eV, or −17 for In 5s and In 5p. A shell may have gaps between its marks, so its centre is a mean and needn't be a level. Weight in a distant band can pull a mark far out, and the centre too.", "Densities of states are of both spins, and are converged to about 5%, except beside narrow peaks and in dips. Those at the Fermi level are averaged over about 0.1 eV, so beside a steep edge they take in its tail.", "The rest of the states lies in shells that aren't named, such as most elements' outer s, or in no orbital, as between the atoms. Most metals' empty p shells aren't projected on, so their neighbours' counts and shares take in part of that weight.", "The empty d shell of Ca is projected on for the shares, and not for the counts.", "The d shell of Ca is wide enough to take in part of the neighbours' states, so its weight at the Fermi level can be too high.", "These states are calculated without spin–orbit coupling, which would split In 5p."], "values": {"filled_shells": {"Ag 4d": {"electrons_per_atom": 9.9, "centre_eV": -4.93, "lower_mark_eV": -5.9, "upper_mark_eV": -3.8}, "In 5s": {"electrons_per_atom": 1.5, "centre_eV": -5.56, "lower_mark_eV": -7.8, "upper_mark_eV": -1.2}, "In 5p": {"electrons_per_atom": 2.8, "centre_eV": -2.62, "lower_mark_eV": -5.8, "upper_mark_eV": -0.3}}, "states_at_the_fermi_level_per_eV_per_atom": 0.38, "mean_states_per_eV_per_atom_in_ranges_from_the_fermi_level": {"−1.5 to 0 eV": 0.35, "−0.3 to 0 eV": 0.42, "0 to 0.3 eV": 0.36, "0 to 1.5 eV": 0.41}, "shares_at_the_fermi_level_percent": {"In 5p": 31, "Ca 3d": 21, "Ag 4d": 7, "In 5s": 3, "the rest": 39}, "states_at_the_fermi_level_per_eV_per_atom_of_its_element": {"Ca 3d": 0.37, "Ag 4d": 0.04, "In 5s": 0.069, "In 5p": 0.83}}, "structure": {"cell": {"a": 4.68, "b": 9.58, "c": 13.769}, "sites": [["Ca", "2a", 0, 0, 0], ["Ca", "4i", 0, 0, 0.2926], ["Ag", "2d", 0.5, 0, 0.5], ["Ag", "8l", 0, 0.2842, 0.1334], ["Ag", "8l", 0, 0.3582, 0.3313], ["In", "4h", 0, 0.1909, 0.5]], "relaxed_in": "r²SCAN", "starting_structure": "a calculated one from the Alexandria database"}, "ground_state": {"method": "r²SCAN", "program": "our DFT code", "energy_above_hull_meV_per_atom": 43, "magnetic_order": "none"}, "notes_on_the_results": {"notes": ["Within 1.5 eV of the Fermi level the density of states, per eV and atom and averaged over about 0.1 eV, is highest (0.47) at +0.70 eV. Within 1.5 eV of the Fermi level it is lowest (0.27) at the lower end of that range."]}, "run_times": {"this_property": ["Our DFT code, r²SCAN single point with density of states, 2 runs (14 atoms, 9×9×9 k-mesh, 16×16×16 k-mesh for the density of states): 1.9 to 2.3 min each on 16 vCPUs (AMD EPYC).", "Of these, the runs added for the analysis of the shells (methods run: r²SCAN) used 37 vCPU-minutes.", "Of these, the runs added for the analysis of the Fermi level (methods run: r²SCAN) used 31 vCPU-minutes.", "A calculation may also rest on runs that weren't added for it."]}}